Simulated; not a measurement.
{"formula": "Ba4Zn3Ga", "space_group": "Pmm2", "property": "plasma frequency and Fermi velocity", "method": {"name": "r²SCAN", "program": "The DFT code and BoltzTraP2 26.3.1", "known_error": "In our tests on 28 metals, its plasma frequencies missed the measured ones by 13% in the median and were mostly too high, most of all in the magnets Fe and FeSn, at 1.7 and 2.6 times the measured."}, "notes": ["BoltzTraP2 interpolated the bands from 910 irreducible k-points. The sums over the Fermi surface are at 300 K, without spin–orbit coupling. The plasma frequency is Drude's, unscreened. All electrons are taken to have one mean free path λ, which isn't calculated. Correlations that make electrons heavier are left out."], "values": {"plasma_frequency_eV": 2.39, "rms_fermi_velocity_1e5_m_per_s": 3.35, "resistivity_times_mean_free_path_1e-16_ohm_m2": 30.7, "lowest_plasma_frequency_eV": 1.15, "highest_plasma_frequency_eV": 3.41, "resistivity_times_mean_free_path_along_best_axis_1e-16_ohm_m2": 16.0, "resistivity_times_mean_free_path_along_worst_axis_1e-16_ohm_m2": 108}, "structure": {"cell": {"a": 4.619, "b": 5.387, "c": 11.116}, "sites": [["Ba", "1a", 0, 0, 0], ["Ba", "1b", 0, 0.5, 0.4972], ["Ba", "1c", 0.5, 0, 0.3014], ["Ba", "1d", 0.5, 0.5, 0.8001], ["Zn", "1a", 0, 0, 0.6888], ["Zn", "1b", 0, 0.5, 0.1896], ["Zn", "1c", 0.5, 0, 0.6094], ["Ga", "1d", 0.5, 0.5, 0.1086]], "relaxed_in": "r²SCAN", "starting_structure": "a calculated one from the Alexandria database"}, "ground_state": {"method": "r²SCAN", "program": "dft", "energy_above_hull_meV_per_atom": 3, "magnetic_order": "none"}, "notes_on_the_results": {"notes": ["The plasma frequency is 3.41 eV along a, 2.05 along b and 1.15 along c, with a root mean square of 2.39. On their own k-mesh, these sums have 0.67 states per eV and atom at the Fermi level.", "The resistivity times λ is 16.0 × 10⁻¹⁶ Ω m² along a, 38.5 along b and 108 along c, with a harmonic mean of 30.7."]}, "run_times": {"this_property": ["r²SCAN single point with band energies (8 atoms, 168 k-points, bands at 56 k-points): 32 s on 4 vCPUs (AMD EPYC).", "r²SCAN single point with band energies, 6 runs (8 atoms, 168 k-points): from 21 s (bands at 138 k-points) to 52 s (bands at 910 k-points) on 16 vCPUs (AMD EPYC), summing to 3.1 min.", "BoltzTraP2, band interpolation and Boltzmann transport, 4 runs (8 atoms, 7 bands): from 2 s (56 irreducible k-points) to 5 s (910 irreducible k-points) on 4 vCPUs (Intel Xeon), summing to 12 s.", "Together these used 52 vCPU-minutes."]}}